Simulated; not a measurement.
{"formula": "Pa2SeBr8", "space_group": "C2/m", "property": "Bader charges", "method": {"name": "r²SCAN+rVV10, with Bader's analysis of the density", "program": "our DFT code", "known_error": "In our tests on over 100 crystals, our DFT code's and VASP's mean charges of an element differed by 0.01 e in the median, and by about 0.3 e at most, in perchlorates, where our DFT code's match a calculation with all the electrons."}, "notes": ["Sites are numbered by element in the order of the structure's list, and are given only where an element's atoms differ by 0.05 e or more.", "A Bader charge is not an oxidation state: in a salt it's usually smaller, and in an alloy it also counts how the atoms share the space.", "Our own script averages the atoms' charges, and gives any maximum of the density on a bond between two like atoms of a non-metal or metalloid to those atoms.", "The values leave out spin–orbit coupling.", "The remaining notes are on the crystal's structure and ground state.", "Few compounds of Pa have been made, so a missing competing phase is likelier than usual.", "Where empty 5f levels set the gap, that in r²SCAN+rVV10 can be far narrower than a hybrid functional's, and we haven't tested it against measurement.", "With spin–orbit coupling a gap in r²SCAN+rVV10 is usually too narrow, so it needn't be nearer the real one than the gap without."], "caution": "The crystal's structure or ground state is in some doubt; see the notes after the results.", "structure": {"cell": {"a": 14.133, "b": 8.848, "c": 7.645, "beta": 113.42}, "sites": [["Pa", "4i", 0.1936, 0, 0.0067], ["Se", "2a", 0, 0, 0], ["Br", "4i", 0.1288, 0, 0.6326], ["Br", "4i", 0.2955, 0, 0.3826], ["Br", "8j", 0.137, 0.3128, 1.0048]], "relaxed_in": "r²SCAN+rVV10", "starting_structure": "a calculated one from the Alexandria database"}, "values": {"mean_charges_e": {"Pa": 2.37, "Se": -0.76, "Br": -0.5}, "charges_of_unlike_sites_e": {"Br1": -0.45, "Br2": -0.47, "Br3": -0.54}, "mean_basin_volumes_Å3": {"Pa": 19.0, "Se": 36.0, "Br": 37.7}}, "ground_state": {"method": "r²SCAN+rVV10", "program": "our DFT code", "energy_above_hull_meV_per_atom": 63, "magnetic_order": "none"}, "notes_on_the_results": {"notes": ["The basins leave out 14% of the cell, where the density is under 0.001 electrons per bohr³.", "The remaining notes are on the crystal's structure and ground state.", "The crystal's relaxation moved far from the starting structure."]}, "run_times": {"this_property": ["Our DFT code, r²SCAN+rVV10 single point with Bader charges (11 atoms, 105 k-points): 30 s on 16 vCPUs (Intel Xeon)."]}}